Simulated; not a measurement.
{"formula": "Pt2ZrAl", "space_group": "P6_3/mmc", "property": "optical response and colour of a metal", "method": {"name": "r²SCAN", "program": "dft", "known_error": "In our tests on 21 metals, its reflectance near 633 nm missed the measured one by 4 percentage points in the median, but by 19 to 28 in copper, TiN and AuAl₂, and in an earlier test by 38 in VN."}, "notes": ["The spectrum is that of independent particles, without local fields or spin–orbit coupling. The free electrons' damping isn't calculated, but taken as 0.1 eV. The transitions between bands are smeared by 0.1 eV, and their lifetimes, which would smooth peaks and dips, are left out.", "A reflectance is a flat surface's at normal incidence, and the colour is that of its mirror reflection in daylight. They and ε are means over polarisations. The film is free-standing and has that mean ε, and the sunlight is AM1.5G. The sphere is far smaller than the wavelength, and a value for a range is a mean over photon energy. The dip is the lowest clear local minimum from 390 to 750 nm, and its place is only rough.", "The lowest plasmon is taken as the first energy at which ε₁ rises through zero with an ε₂ under 2, or under 5 if that zero is sharp. The strongest peak of energy loss can lie far higher. Over 8 eV ε₁ often grazes zero, so the plasmon can be many eV wide, and another zero could have counted. Its energy hasn't been tested against measurement."], "values": {"unscreened_plasma_energy_of_free_electrons_eV": 4.22, "least_unscreened_plasma_energy_over_polarisations_eV": 3.14, "polarisation_of_plasmon_and_onset": "across c", "lowest_plasmon_eV": 14.01, "interband_onset_eV": null, "reflectance_percent": {"450 nm": 50, "550 nm": 38, "633 nm": 37, "650 nm": 37}, "permittivity_at_633_nm": {"ε1": 8.7, "ε2": 11}, "dip_in_reflectance": {"wavelength_nm": 600, "reflectance_percent": 36}, "interband_ε2": {"0.5 eV": 26, "0.75 eV": 13, "1 eV": 7.7, "1.25 eV": 15, "1.5 eV": 14, "2 eV": 11, "3 eV": 19, "5 eV": 9.8}, "colour_CIELAB": {"L*": 69, "a*": 0, "b*": -11, "C*": 11}, "sunlight_absorbed_by_an_opaque_piece_percent": 52, "daylight_through_a_10_nm_film_percent": 33, "width_of_hyperbolic_range_eV": 0.12, "absorption_of_a_small_sphere_in_water_um2_per_um3": {"400 to 700 nm": 9.7, "700 to 1350 nm": 7.2}, "mean_interband_ε2_from_800_to_2500_nm": 14}, "structure": {"cell": {"a": 4.272, "c": 8.684}, "sites": [["Zr", "2c", "1/3", "2/3", 0.25], ["Pt", "4f", "1/3", "2/3", 0.587], ["Al", "2a", 0, 0, 0]], "relaxed_in": "r²SCAN", "starting_structure": "a guess, made by putting other elements into a known structure and scaling its cell"}, "ground_state": {"method": "r²SCAN", "program": "dft", "energy_above_hull_meV_per_atom": 0, "magnetic_order": "none"}, "notes_on_the_results": {"notes": ["The free electrons' plasma energy is 4.22 eV (4.7 across c and 3.1 along c). The plasmon is given for light polarised across c, where the crystal conducts best. That polarisation's ε₁ first rises through zero at 1.12 eV, but with an ε₂ of 12 that is too damped to count as a plasmon. The lowest zero that is sharp, or has little loss, is the plasmon at 14.01 eV.", "Up to 8 eV, the mean ε₂ of the transitions between bands has local peaks of 17 at 1.4 eV and 20 at 2.8 eV. For light polarised across c, the ε₂ of the transitions between bands is already over 1 at 0.3 eV, the lowest energy that is looked at, so no onset is given. A clear window, in which it stays under 1 just above the plasmon, is looked for only where the plasmon lies under 5 eV.", "At 633 nm, by axis, ε is 4.6 + 7.5i across c and 17 + 18i along c. Depending on the polarisation, it reflects 31% across c and 48% along c, a contrast of 17 points.", "Between 0.5 and 5 eV, a small sphere of it in water absorbs with its most prominent peak at 1.79 eV, where its cross-section for each volume is 12 μm² per μm³ and ε is 1.6 + 9.4i for the polarisation that absorbs most. By 5 eV that cross-section has risen further, to 45. The sphere's plasmon needs ε₁ near −3.5 and a small ε₂.", "From 0.82 eV to 0.94 eV the crystal is hyperbolic: ε₁ is negative for one polarisation and positive for another, and in both larger in size than ε₂. The loss matters least at 0.84 eV, where ε is −22 + 18i across c and 6.5 + 5.2i along c. Its lower end is set by the positive ε₁, and just beyond it ε is 5.0 + 5.4i along c. Its upper end is set by the negative ε₁, and just beyond it ε is −13 + 13i across c."]}, "run_times": {"this_property": ["r²SCAN single point with independent-particle optics (8 atoms, 500 k-points, 72 empty bands): 14 min on 4 vCPUs (AMD EPYC)."]}}